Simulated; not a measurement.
{"formula": "Na2CrHfS4", "space_group": "P2/m", "property": "relaxed structure and formation energy", "method": {"name": "r²SCAN", "program": "dft", "known_error": "On magnetic metals in our tests, it missed measured formation enthalpies by 0.08 eV per atom and volumes by 2% on average. Its competing phases and elements may have used any of our builds. Put on one zero, their energies agreed within 0.13 meV per atom in nine of ten, but about one magnetic run in fifty ended in another state."}, "notes": ["A learned potential took the relaxation's first steps, and DFT finished it. No distortion of lower symmetry was looked for, except any that an order of spins or orbitals brings, so the crystal may be unstable against one.", "The values with spin–orbit coupling rest on a further run, with no atom moved and the spins started along c. All the others leave it out.", "The hull is built from a list of measured and predicted phases of these elements, in the same method. Most of those were relaxed by a learned potential and then loosely by DFT, which in a few left the potential's cell as it was.", "In our tests the cohesive energies of 22 transition metals missed by 0.4 eV per atom on average, and a compound carries its elements' errors in proportion.", "A label such as Na1 counts that element's sites, in the structure's order.", "Our list of phases has no other structure of this formula, so none was compared.", "Without a U, r²SCAN can turn an insulating sulfide or selenide with moments into a metal, as r²SCAN did GaV₄S₈ in our tests, though most such metals had no gap in HSE06 either.", "r²SCAN can give a metal moments that are too large, or that the real one lacks, and can choose the wrong order.", "r²SCAN puts the magnetic metals Cr, Fe and Co too low in energy beside many of their compounds, so this crystal's energy above the hull may be too high."], "caution": "Some of these results are doubtful; see the notes after them.", "values": {"formation_energy_eV_per_atom": -1.483, "energy_above_hull_meV_per_atom": 33, "cohesive_energy_eV_per_atom": 4.46, "band_gap_eV": 0.0, "states_at_fermi_level_per_eV_per_atom": 0.28, "unenhanced_sommerfeld_coefficient_mJ_per_K2_per_mol_of_atoms": 0.65, "density_g_per_cm3": 4.27, "volume_Å3_per_atom": 19.66, "magnetic_order": "antiferromagnetic", "kind_of_order_is_decided_in_this_method": true, "net_moment_μB_per_formula_unit": 0.0, "formation_energy_with_spin_orbit_eV_per_atom": -1.482, "band_gap_with_spin_orbit_eV": 0.0, "states_at_fermi_level_with_spin_orbit_per_eV_per_atom": 0.27, "dimensions_of_bonding": 3, "is_polar": false, "nearest_neighbours_Å": {"Cr–S": 2.49, "Hf–S": 2.54, "Na–S": 2.77}, "neighbours": {"Na1": "6 S (4 at 2.80 and 2 at 2.97 Å) [NaS₆ octahedron, angles 81 to 99°]", "Na2": "6 S (2 at 2.77 and 4 at 2.87 Å) [NaS₆ octahedron, angles 79 to 101°]", "Cr": "6 S (4 at 2.49 and 2 at 2.79 Å) [CrS₆ octahedron, uneven bonds, angles 86 to 94°]", "Hf": "6 S (4 at 2.54 and 2 at 2.59 Å) [HfS₆ octahedron]", "S1": "2 Cr at 2.49 Å, 1 Hf at 2.59 Å and 3 Na (2 at 2.87 and 1 at 2.97 Å)", "S2": "2 Hf at 2.54 Å, 3 Na (1 at 2.77 and 2 at 2.80 Å) and 1 Cr at 2.79 Å"}, "shortest_distances_of_other_pairs_Å": {"Na–Na": 3.65, "Cr–Cr": 3.65, "Hf–Hf": 3.65, "Cr–Hf": 3.76, "Na–Cr": 3.89, "Na–Hf": 3.89}, "lowest_mixture_of_other_formulas": [{"formula": "Na2HfS3", "space_group": "C2/m", "share_of_atoms": 0.5, "formation_energy_eV_per_atom": -1.72, "structure_is_by_analogy": true}, {"formula": "Na2Cr2HfS6", "space_group": "C2/m", "share_of_atoms": 0.458, "formation_energy_eV_per_atom": -1.43, "structure_is_by_analogy": true}, {"formula": "Cr", "share_of_atoms": 0.042}], "energy_above_that_mixture_meV_per_atom": 33}, "structure": {"cell": {"a": 6.572, "b": 3.652, "c": 6.968, "beta": 109.88}, "sites": [["Na", "1a", 0, 0, 0], ["Na", "1e", 0.5, 0.5, 0], ["Cr", "1f", 0, 0.5, 0.5], ["Hf", "1g", 0.5, 0, 0.5], ["S", "2m", 0.2333, 0, 0.7016], ["S", "2n", 0.2751, 0.5, 0.2715]], "relaxed_in": "r²SCAN", "before_relaxation": {"source": "a calculated one from the Alexandria database", "space_group": "P2/m", "cell": {"a": 6.333, "b": 3.685, "c": 6.976, "beta": 107.62}, "sites": [["Na", "1a", 0, 0, 0], ["Na", "1e", 0.5, 0.5, 0], ["Cr", "1f", 0, 0.5, 0.5], ["Hf", "1g", 0.5, 0, 0.5], ["S", "2m", 0.2319, 0, 0.7081], ["S", "2n", 0.2559, 0.5, 0.2848]]}}, "notes_on_the_results": {"notes": ["The states at the Fermi level are averaged over about 0.1 eV. Its bands overlap so little that this average may be what gives it most of them, so they and the Sommerfeld coefficient are only rough.", "Through its 6 S, Na1 shares edges with 6 Na, 4 Cr and 2 Hf, and corners with 6 Hf. Through its 6 S, Na2 shares edges with 6 Na, 2 Cr and 4 Hf, and corners with 6 Cr. Through its 6 S, Cr shares edges with 6 Na, 2 Cr and 4 Hf, and corners with 6 Na. Through its 6 S, Hf shares edges with 6 Na, 4 Cr and 2 Hf, and corners with 6 Na.", "The formation energy is relative to bcc Na, antiferromagnetic bcc Cr, hcp Hf and orthorhombic S₈.", "It has no gap, as the valence and conduction bands overlap, by at least 0.09 eV.", "With spin–orbit coupling it has no gap, as the valence and conduction bands overlap by at least 0.05 eV. Without it there is none, as they overlap by at least 0.09 eV. The two overlaps come from different k-points, so a change in them needn't all be the coupling's."]}, "run_times": {"relaxation_and_ground_state": ["The learned potential PET-OMat, first guess at the structure, which DFT may not use (8 atoms): 9 s on 4 vCPUs (AMD EPYC).", "r²SCAN single point (8 atoms, 60 k-points, spin-polarised): 19 s on 4 vCPUs (Intel Xeon).", "r²SCAN single point, 18 runs (spin-polarised): from 8 s (8 atoms, 300 k-points, light settings) to 60 s (16 atoms, 320 k-points) on 16 vCPUs, summing to 6.0 min.", "r²SCAN relaxation, 3 runs (spin-polarised): from 27 s (8 atoms, 240 k-points, 7 steps) to 75 s (16 atoms, 320 k-points, 5 steps) on 16 vCPUs (Intel Xeon), summing to 2.6 min.", "r²SCAN single point with band energies, 2 runs (16 atoms, 320 k-points, spin-polarised): 35 s (bands at 13 k-points) and 71 s (bands at 226 k-points) on 16 vCPUs (Intel Xeon).", "r²SCAN single point with density of states (16 atoms, 4×4×4 k-mesh, 8×8×8 k-mesh for the density of states, spin-polarised): 17 s on 16 vCPUs (Intel Xeon).", "r²SCAN+SOC single point with density of states (16 atoms, 4×4×4 k-mesh, 8×8×8 k-mesh for the density of states): 1.8 min on 16 vCPUs (Intel Xeon).", "r²SCAN+SOC single point with band energies (16 atoms, 4×4×4 k-mesh, bands at 13 k-points): 44 s on 16 vCPUs (Intel Xeon).", "Together these used 3.5 vCPU-hours."]}}